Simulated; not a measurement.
{"material": "amorphous Zr₀.₆Mg₀.₄O₁.₃₇N₀.₁₅ on InGaAs₂", "family": "amorphous insulators on silicon, germanium and other cubic channels", "design": {"channel": "InGaAs2", "host": "Zr", "guest": "Mg", "share": 0.4, "nitrogen": 0.1}, "what": "one cell of amorphous Zr₀.₆Mg₀.₄O₁.₃₇N₀.₁₅", "formula": "Mg17Zr26N6O60", "method": "Quenched from the melt with the learned potential PET-MAD, which also gave the vibrations, and relaxed with its cell in r²SCAN (our DFT code). The gap with vibrations is from one snapshot, so its difference from the gap at rest is noisy. A gap is at Γ. It passes over one filled level for every 20 anions, and up to as many empty ones that are spread over fewer than ten atoms. The optical permittivity is from r²SCAN in VASP.", "check_against_measurements": {"summary": "This method failed its check, against internal photoemission from one group on 12 channels and photoemission from seven groups on silicon. Between channels, a change in the insulator's conduction edge over the channel's valence edge was 0.68 eV off (root mean square), where 0.5 was allowed and predicting no change gives 0.70. A change of insulator was 0.69 eV off for electrons, against 0.64, and 0.87 for holes, against 0.92. Without silica, both were about twice as far off as predicting no change. Against internal photoemission, the conduction edges of insulators other than silica lay 0.5 eV too low on silicon, on average, and 0.5 eV too high on germanium. Barriers for holes were 0.7 eV too high on average, and Al₂O₃'s and HfO₂'s on silicon 0.9 to 2.3 eV too high. Nine of the alloy channels weren't compared, SiGe among them. The channel's gap, which the barrier for electrons subtracts, is unchecked, as are the density, the permittivity and the bonds.", "properties": {}}, "caveats": ["By our own rule, a cell is partly crystallised if its cations' strongest Bragg peak is over half a perfect crystal's. Glassy ones have 0.15 to 0.4 of it, and some lie between.", "The hybrid's gaps of these glasses can miss those of real films by about 2 eV either way. Silica's is 9.9 eV against a measured 8.9 (Afanas'ev and Stesmans, 2000)."], "quench_ps": 14.1, "partly_crystallised": false, "density_g_cm3": 4.569, "optical_permittivity_zz": 4.094, "gap_ev": {"r2scan": 3.767, "hse06": 4.709, "dielectric_dependent_pbe0": 5.417, "dielectric_dependent_pbe0_with_vibrations": 5.189}, "cations": {"Mg": {"anions_around": 4.941, "median_bond_angstrom": 2.07}, "Zr": {"anions_around": 5.962, "median_bond_angstrom": 2.122}}, "largest_force_left_ev_angstrom": 0.024, "structure_from_learned_potential": {"lattice_angstrom": [[11.161, 0.0, 0.0], [0.0, 11.161, 0.0], [0.0, 0.0, 11.161]], "sites_fractional": [["Zr", 0.3529, 0.0291, 0.6235], ["O", 0.889, 0.9556, 0.3581], ["N", 0.3214, 0.5242, 0.3925], ["Zr", 0.4372, 0.8622, 0.3092], ["Mg", 0.2841, 0.5185, 0.5736], ["Zr", 0.4825, 0.562, 0.3182], ["O", 0.6433, 0.5012, 0.392], ["Zr", 0.7925, 0.0444, 0.9294], ["Mg", 0.9357, 0.7539, 0.353], ["O", 0.209, 0.4951, 0.1835], ["Mg", 0.6442, 0.5139, 0.01], ["N", 0.6403, 0.1167, 0.846], ["Zr", 0.1243, 0.7956, 0.5709], ["Mg", 0.8483, 0.8332, 0.6716], ["Mg", 0.9972, 0.7087, 0.863], ["Mg", 0.6492, 0.1359, 0.6671], ["Zr", 0.5597, 0.2507, 0.9491], ["Zr", 0.9953, 0.5368, 0.605], ["Mg", 0.6213, 0.1195, 0.1995], ["O", 0.1171, 0.8382, 0.8885], ["O", 0.4997, 0.0853, 0.0435], ["O", 0.6427, 0.215, 0.3773], ["O", 0.3386, 0.9813, 0.2353], ["Zr", 0.2906, 0.3614, 0.2845], ["O", 0.9911, 0.1659, 0.5051], ["O", 0.9889, 0.9112, 0.5866], ["Mg", 0.3334, 0.0786, 0.0897], ["O", 0.3217, 0.2373, 0.4287], ["O", 0.3912, 0.3057, 0.9206], ["O", 0.8864, 0.9841, 0.7963], ["N", 0.6163, 0.6135, 0.6448], ["O", 0.026, 0.6029, 0.0], ["O", 0.5967, 0.966, 0.3003], ["O", 0.5266, 0.7095, 0.4218], ["Zr", 0.4938, 0.7622, 0.6038], ["O", 0.5144, 0.5444, 0.1366], ["O", 0.5445, 0.6305, 0.9099], ["O", 0.0758, 0.1538, 0.7601], ["O", 0.3898, 0.8328, 0.937], ["Mg", 0.9356, 0.0812, 0.6563], ["O", 0.8194, 0.4759, 0.9889], ["Zr", 0.837, 0.3269, 0.0779], ["N", 0.3692, 0.6516, 0.6901], ["Zr", 0.9714, 0.4051, 0.3094], ["Zr", 0.7132, 0.6462, 0.4764], ["O", 0.77, 0.0699, 0.5526], ["O", 0.732, 0.6801, 0.0582], ["Zr", 0.2577, 0.2173, 0.8435], ["O", 0.2011, 0.1034, 0.9754], ["Mg", 0.1061, 0.1828, 0.1072], ["O", 0.8945, 0.675, 0.5238], ["O", 0.9189, 0.8014, 0.1566], ["Mg", 0.6963, 0.7276, 0.8846], ["O", 0.858, 0.247, 0.6822], ["O", 0.6744, 0.8944, 0.9462], ["Zr", 0.4998, 0.5224, 0.7422], ["O", 0.3443, 0.7093, 0.2384], ["O", 0.2032, 0.0494, 0.4973], ["O", 0.8182, 0.4703, 0.2127], ["O", 0.9712, 0.0541, 0.0231], ["O", 0.0841, 0.0638, 0.2563], ["O", 0.5039, 0.9052, 0.7138], ["Mg", 0.7458, 0.3892, 0.7254], ["O", 0.8682, 0.2345, 0.9232], ["O", 0.8526, 0.2666, 0.3073], ["O", 0.6955, 0.828, 0.5653], ["O", 0.1348, 0.3509, 0.9036], ["O", 0.1407, 0.6131, 0.5026], ["Zr", 0.4263, 0.6788, 0.0461], ["Zr", 0.8939, 0.6098, 0.1123], ["Zr", 0.7022, 0.8292, 0.1607], ["Zr", 0.5002, 0.285, 0.4878], ["O", 0.767, 0.0111, 0.1346], ["O", 0.907, 0.4688, 0.7452], ["Mg", 0.1623, 0.4937, 0.0109], ["Zr", 0.192, 0.6307, 0.3163], ["O", 0.4313, 0.4115, 0.6102], ["Mg", 0.0726, 0.0069, 0.8834], ["O", 0.5018, 0.1209, 0.5696], ["Mg", 0.0399, 0.0085, 0.432], ["O", 0.0882, 0.6765, 0.7117], ["O", 0.4762, 0.3674, 0.3077], ["O", 0.0126, 0.329, 0.1412], ["Mg", 0.6655, 0.3648, 0.2749], ["Zr", 0.2626, 0.7571, 0.8261], ["O", 0.6601, 0.307, 0.5918], ["Zr", 0.7235, 0.939, 0.4282], ["O", 0.2859, 0.2038, 0.6614], ["N", 0.6573, 0.2825, 0.1042], ["O", 0.2671, 0.2135, 0.1842], ["O", 0.8414, 0.7292, 0.8032], ["O", 0.5261, 0.8042, 0.1463], ["O", 0.2822, 0.6183, 0.9533], ["O", 0.6165, 0.4026, 0.8498], ["Zr", 0.1567, 0.241, 0.538], ["O", 0.3705, 0.0648, 0.8113], ["O", 0.2483, 0.8757, 0.6754], ["O", 0.0031, 0.5952, 0.2789], ["Zr", 0.5123, 0.9718, 0.8862], ["Zr", 0.8091, 0.2456, 0.4861], ["Mg", 0.25, 0.0957, 0.3272], ["O", 0.9005, 0.4219, 0.4853], ["O", 0.1212, 0.3971, 0.6345], ["O", 0.1289, 0.3456, 0.3817], ["Zr", 0.9844, 0.3104, 0.8037], ["O", 0.1104, 0.8066, 0.3836], ["N", 0.7466, 0.7628, 0.3277], ["O", 0.4059, 0.8937, 0.4876], ["Zr", 0.9477, 0.9758, 0.1806]]}, "structure_after_r2scan": {"lattice_angstrom": [[11.285, 0.064, -0.238], [0.064, 11.147, -0.212], [-0.238, -0.212, 11.072]], "sites_fractional": [["Zr", 0.3539, 0.0329, 0.627], ["O", 0.8863, 0.9625, 0.3575], ["N", 0.3218, 0.5311, 0.39], ["Zr", 0.4433, 0.8624, 0.3067], ["Mg", 0.2834, 0.5221, 0.5685], ["Zr", 0.4804, 0.5611, 0.3143], ["O", 0.6467, 0.5063, 0.3858], ["Zr", 0.7898, 0.0327, 0.9312], ["Mg", 0.9351, 0.744, 0.3494], ["O", 0.2136, 0.493, 0.176], ["Mg", 0.6488, 0.5064, 0.0099], ["N", 0.6376, 0.1111, 0.8504], ["Zr", 0.1188, 0.7968, 0.5659], ["Mg", 0.8531, 0.8387, 0.6773], ["Mg", 0.0066, 0.7139, 0.864], ["Mg", 0.6599, 0.1519, 0.6753], ["Zr", 0.5512, 0.2505, 0.9463], ["Zr", 0.0062, 0.5369, 0.6105], ["Mg", 0.6195, 0.1146, 0.1974], ["O", 0.1238, 0.8438, 0.888], ["O", 0.4987, 0.085, 0.0469], ["O", 0.638, 0.2134, 0.3743], ["O", 0.3411, 0.9783, 0.2319], ["Zr", 0.2857, 0.3606, 0.2833], ["O", 0.9891, 0.176, 0.5115], ["O", 0.9875, 0.9163, 0.5863], ["Mg", 0.3337, 0.0759, 0.0882], ["O", 0.3202, 0.2398, 0.4313], ["O", 0.3816, 0.3059, 0.9301], ["O", 0.8831, 0.9855, 0.7925], ["N", 0.6236, 0.6157, 0.6519], ["O", 0.0342, 0.604, 0.9943], ["O", 0.5999, 0.9665, 0.3021], ["O", 0.531, 0.7105, 0.4199], ["Zr", 0.4947, 0.7642, 0.6003], ["O", 0.5175, 0.5412, 0.1337], ["O", 0.5464, 0.6262, 0.91], ["O", 0.0604, 0.1632, 0.7769], ["O", 0.3936, 0.8331, 0.9384], ["Mg", 0.9324, 0.0915, 0.6615], ["O", 0.8375, 0.4473, 0.976], ["Zr", 0.8301, 0.3112, 0.0927], ["N", 0.3752, 0.6567, 0.6834], ["Zr", 0.9667, 0.4076, 0.3138], ["Zr", 0.7186, 0.6503, 0.4771], ["O", 0.7702, 0.0789, 0.5521], ["O", 0.7386, 0.6668, 0.0487], ["Zr", 0.2434, 0.2178, 0.8503], ["O", 0.1957, 0.1026, 0.9774], ["Mg", 0.1012, 0.1704, 0.1152], ["O", 0.9005, 0.6742, 0.524], ["O", 0.9154, 0.7888, 0.1585], ["Mg", 0.698, 0.7183, 0.8706], ["O", 0.8441, 0.2539, 0.6978], ["O", 0.6715, 0.884, 0.9427], ["Zr", 0.5017, 0.5272, 0.7384], ["O", 0.3478, 0.7079, 0.2335], ["O", 0.2031, 0.055, 0.4967], ["O", 0.8188, 0.4729, 0.2023], ["O", 0.972, 0.0352, 0.0283], ["O", 0.083, 0.0607, 0.262], ["O", 0.4998, 0.9077, 0.7126], ["Mg", 0.7443, 0.4131, 0.7204], ["O", 0.8624, 0.2121, 0.9411], ["O", 0.8379, 0.2744, 0.3032], ["O", 0.7, 0.8308, 0.5677], ["O", 0.1277, 0.3577, 0.9048], ["O", 0.1388, 0.618, 0.4945], ["Zr", 0.4309, 0.6759, 0.0415], ["Zr", 0.9025, 0.598, 0.0991], ["Zr", 0.7076, 0.8197, 0.1564], ["Zr", 0.4987, 0.2829, 0.488], ["O", 0.7685, 0.003, 0.1333], ["O", 0.9161, 0.4722, 0.7438], ["Mg", 0.175, 0.5013, 0.0011], ["Zr", 0.1944, 0.6336, 0.3103], ["O", 0.4314, 0.4124, 0.6054], ["Mg", 0.0656, 0.0087, 0.8836], ["O", 0.5004, 0.1302, 0.5829], ["Mg", 0.0382, 0.0143, 0.4366], ["O", 0.0961, 0.6794, 0.7119], ["O", 0.4705, 0.3677, 0.3079], ["O", 0.0065, 0.3144, 0.1528], ["Mg", 0.655, 0.3623, 0.2749], ["Zr", 0.2648, 0.7628, 0.8209], ["O", 0.6619, 0.3189, 0.5855], ["Zr", 0.7279, 0.9382, 0.4299], ["O", 0.2749, 0.2042, 0.6699], ["N", 0.6495, 0.2837, 0.103], ["O", 0.2628, 0.2066, 0.1885], ["O", 0.8487, 0.7331, 0.807], ["O", 0.5335, 0.7976, 0.1471], ["O", 0.2854, 0.621, 0.9416], ["O", 0.6133, 0.3979, 0.8472], ["Zr", 0.1579, 0.2483, 0.5352], ["O", 0.3679, 0.0664, 0.8169], ["O", 0.2477, 0.8776, 0.6693], ["O", 0.0068, 0.5885, 0.2713], ["Zr", 0.5115, 0.9703, 0.8886], ["Zr", 0.8042, 0.2503, 0.4848], ["Mg", 0.2503, 0.09, 0.3283], ["O", 0.9019, 0.4213, 0.4878], ["O", 0.1432, 0.4141, 0.622], ["O", 0.1279, 0.3497, 0.3776], ["Zr", 0.961, 0.3163, 0.8352], ["O", 0.1041, 0.8098, 0.3785], ["N", 0.7487, 0.7621, 0.33], ["O", 0.4074, 0.8971, 0.4842], ["Zr", 0.9503, 0.9643, 0.1851]]}, "run_times": ["r²SCAN and HSE06 on the channel's crystal in our DFT code (8 atoms): 279 s on 16 vCPUs (AMD EPYC).", "melt, quench and vibrations of the glass with PET-MAD, 6 runs (109 atoms): 969 to 1,098 s each on 4 vCPUs (Intel Xeon).", "r²SCAN relaxation of the glass in our DFT code, 6 runs (109 atoms): 241 to 505 s each on 16 vCPUs (AMD EPYC, Intel Xeon).", "levels of the glass in our DFT code, once with HSE06 and twice with dielectric-dependent PBE0, 6 runs (109 atoms): 255 to 467 s each on 16 vCPUs (AMD EPYC, Intel Xeon).", "melt and quench of the insulator on the channel with PET-MAD, 10 runs (251 atoms): 549 to 1,297 s each on 16 vCPUs (AMD EPYC, Intel Xeon).", "r²SCAN relaxation of the stack in our DFT code, 10 runs (251 atoms): 328 to 954 s each on 16 vCPUs (AMD EPYC, Intel Xeon)."]}